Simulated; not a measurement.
{"material": "β-Al₀.₂₅Ga₁.₇₅O₃/β-Al₁.₂₅In₀.₅Ga₀.₂₅O₃ on β-Ga₂O₃(010)", "family": "junctions of β-Ga₂O₃'s alloys", "design": {"substrate": "beta-Ga2O3", "face": "010", "first": "beta-Al0.25Ga1.75O3", "second": "beta-Al1.25In0.5Ga0.25O3"}, "junction": "β-Al₀.₂₅Ga₁.₇₅O₃/β-Al₁.₂₅In₀.₅Ga₀.₂₅O₃ on β-Ga₂O₃(010)", "structure": "β-gallia", "substrate": "β-Ga₂O₃", "face": "(010)", "method": {"program": "dft", "version": "0.2.0 for most permittivities and relaxations of superlattices", "settings": "PAW at 520 eV. Each layer is relaxed in r²SCAN as a strained bulk crystal. Its band edges are those of a dielectric-dependent hybrid, which is PBE0 with its share of exact exchange set once to the inverse of the layer's electronic permittivity in r²SCAN. r²SCAN adds the shifts from a finer k-mesh and from spin–orbit coupling. The potentials at the atoms of an r²SCAN superlattice line up the two layers, whose middles are held while the interfaces relax, and the barriers are the mean of its two interfaces'."}, "check_against_measurements": {"summary": "The barrier for electrons was compared with 10 measured junctions of β-(Al,Ga)₂O₃ on β-Ga₂O₃ (Bhuiyan et al., 2020, 2021 and 2023; Wakabayashi et al., 2018), each a valence offset from photoemission plus measured gaps, with up to 52% Al, which was rounded to eighths. Its mean error was 0.07 eV in a value and 0.12 eV in a change between two junctions, but nine of the ten come from one laboratory and are uncertain by 0.15 to 0.2 eV, and four are on (100), which isn't offered here since its calculated value depends by up to 0.2 eV on where the alloy's cell is cut. The barrier for holes, on which the type of alignment rests, failed its check, and the face's effect, alloys with In or more Al, other substrates and the gaps are unchecked.", "properties": {"barrier for electrons": {"bar": "met", "least_change_taken_as_resolved": "0.2 eV"}}, "failed": {"barrier for holes": "an error in a change of 0.133 eV, against a bar of 0.06 and 0.125 for predicting no change"}}, "warnings": "An alloy is one small ordered cell, the interfaces are undoped, and the atoms don't vibrate. Whether a layer could be grown, or would relax its strain, separate or take another structure, is untested.", "definitions": "The barrier for electrons is the second layer's conduction edge less the first's, and that for holes is the first's valence edge less the second's. Of the four methods, the last is the result, and the only one that the check against measurements speaks of. The substrate only sets the lattice in the plane. Strain is positive under tension, against a lattice that in an alloy is interpolated linearly between calculated ones.", "barriers_from_the_first_layer_into_the_second_eV": {"r²SCAN": {"electrons": 0.18, "holes": -0.058}, "HSE06": {"electrons": 0.091, "holes": -0.036}, "dielectric-dependent hybrid": {"electrons": 0.185, "holes": 0.165}, "that hybrid with spin–orbit coupling": {"electrons": 0.185, "holes": 0.166}}, "calculated_alignment": "straddling (type I)", "layers": [{"material": "β-Al₀.₂₅Ga₁.₇₅O₃", "is_an_ordered_model_of_an_alloy": true, "strains_along_the_cell_vectors_in_the_plane_percent": [0.41, 0.46], "principal_strains_in_the_plane_percent": [0.41, 0.48], "strain_along_the_growth_percent": -0.43, "mean_bonds_A": {"Al–O": 1.945, "Ga–O": 1.997, "Ga–O in tetrahedra": 1.846}, "electronic_permittivity_r2scan": 3.67, "share_of_exact_exchange": 0.272, "orbitals_of_the_edges_r2scan": {"valence": {"O 2p": 0.985, "Ga 4p": 0.006, "Ga 3d": 0.006}, "conduction": {"O 2s": 0.312, "O 2p": 0.026, "Al 3s": 0.039, "Ga 4s": 0.607, "Ga 4p": 0.015}}, "gap_eV": {"r²SCAN": 3.154, "HSE06": 4.292, "dielectric-dependent hybrid": 5.239, "that hybrid with spin–orbit coupling": 5.24}, "structure_before_relaxing_A": {"symbols": ["O", "O", "O", "O", "O", "O", "O", "O", "O", "O", "O", "O", "Al", "Ga", "Ga", "Ga", "Ga", "Ga", "Ga", "Ga"], "cell": [[5.809, 0.0, 0.0], [-2.925066, 11.899769, 0.0], [0.0, 0.0, 3.014985]], "positions": [[0.156354, 1.963462, 0.0], [2.764431, 2.05866, 0.0], [0.04208, 5.902285, 0.0], [2.841854, 5.997484, 0.0], [0.119503, 9.841109, 0.0], [2.72758, 9.936307, 0.0], [4.304387, 0.047599, 1.507493], [1.582036, 3.891225, 1.507493], [4.190113, 3.986423, 1.507493], [-1.306179, 7.913346, 1.507493], [1.301898, 8.008545, 1.507493], [-1.420453, 11.85217, 1.507493], [2.990452, 4.045922, 0.0], [-0.106518, 7.853848, 0.0], [1.356015, 1.903963, 1.507493], [1.527919, 9.995806, 1.507493], [4.354899, 1.070979, 0.0], [-1.470965, 10.82879, 0.0], [-0.008432, 4.878905, 1.507493], [2.892366, 7.020864, 1.507493]]}, "structure_after_relaxing_A": {"symbols": ["O", "O", "O", "O", "O", "O", "O", "O", "O", "O", "O", "O", "Al", "Ga", "Ga", "Ga", "Ga", "Ga", "Ga", "Ga"], "cell": [[5.809, 0.0, 0.0], [-2.925066, 11.899769, 0.0], [0.0, 0.0, 3.009877]], "positions": [[0.160487, 1.993425, 0.0], [2.79136, 2.129432, 0.0], [0.03143, 5.880489, 0.0], [2.842587, 5.92308, 0.0], [0.115785, 9.829417, 0.0], [2.735962, 9.956781, 0.0], [4.311138, 0.058715, 1.504938], [1.615019, 3.909708, 1.504938], [4.132336, 4.01775, 1.504938], [-1.324289, 7.877501, 1.504938], [1.308981, 7.993755, 1.504938], [-1.411767, 11.883042, 1.504938], [2.973799, 4.062206, 0.0], [-0.103024, 7.811971, 0.0], [1.385064, 1.917858, 1.504938], [1.520453, 10.008525, 1.504938], [4.359147, 1.108296, 0.0], [-1.46156, 10.830242, 0.0], [-0.025392, 4.829126, 1.504938], [2.881826, 6.976373, 1.504938]]}}, {"material": "β-Al₁.₂₅In₀.₅Ga₀.₂₅O₃", "is_an_ordered_model_of_an_alloy": true, "strains_along_the_cell_vectors_in_the_plane_percent": [0.22, -0.69], "principal_strains_in_the_plane_percent": [-1.27, 0.47], "strain_along_the_growth_percent": 0.75, "mean_bonds_A": {"In–O": 2.134, "Al–O": 1.972, "Al–O in tetrahedra": 1.783, "Ga–O in tetrahedra": 1.824}, "electronic_permittivity_r2scan": 3.33, "share_of_exact_exchange": 0.301, "orbitals_of_the_edges_r2scan": {"valence": {"O 2p": 0.969, "Al 3p": 0.019}, "conduction": {"O 2s": 0.273, "O 2p": 0.115, "In 5s": 0.261, "In 5p": 0.022, "Al 3s": 0.174, "Al 3p": 0.009, "Ga 4s": 0.144}}, "gap_eV": {"r²SCAN": 3.276, "HSE06": 4.346, "dielectric-dependent hybrid": 5.589, "that hybrid with spin–orbit coupling": 5.59}, "structure_before_relaxing_A": {"symbols": ["O", "O", "O", "O", "O", "O", "O", "O", "O", "O", "O", "O", "In", "In", "Al", "Al", "Al", "Al", "Al", "Ga"], "cell": [[5.809, 0.0, 0.0], [-2.925066, 11.899769, 0.0], [0.0, 0.0, 3.05942]], "positions": [[0.156354, 1.963462, 0.0], [2.764431, 2.05866, 0.0], [0.04208, 5.902285, 0.0], [2.841854, 5.997484, 0.0], [0.119503, 9.841109, 0.0], [2.72758, 9.936307, 0.0], [4.304387, 0.047599, 1.52971], [1.582036, 3.891225, 1.52971], [4.190113, 3.986423, 1.52971], [-1.306179, 7.913346, 1.52971], [1.301898, 8.008545, 1.52971], [-1.420453, 11.85217, 1.52971], [2.990452, 4.045922, 0.0], [-0.106518, 7.853848, 0.0], [1.356015, 1.903963, 1.52971], [1.527919, 9.995806, 1.52971], [4.354899, 1.070979, 0.0], [-1.470965, 10.82879, 0.0], [-0.008432, 4.878905, 1.52971], [2.892366, 7.020864, 1.52971]]}, "structure_after_relaxing_A": {"symbols": ["O", "O", "O", "O", "O", "O", "O", "O", "O", "O", "O", "O", "In", "In", "Al", "Al", "Al", "Al", "Al", "Ga"], "cell": [[5.809, 0.0, 0.0], [-2.925066, 11.899769, 0.0], [0.0, 0.0, 3.074886]], "positions": [[0.1511, 1.742636, 0.0], [2.724637, 1.835221, 0.0], [0.077557, 5.701297, 0.0], [2.804327, 6.116654, 0.0], [0.156726, 10.068275, 0.0], [2.720394, 10.160641, 0.0], [4.319425, 0.119323, 1.537443], [1.414501, 3.685372, 1.537443], [4.323824, 3.931328, 1.537443], [-1.394693, 8.044784, 1.537443], [1.43553, 8.239905, 1.537443], [-1.445135, 11.78812, 1.537443], [2.93513, 3.978178, 0.0], [-0.026764, 7.884474, 0.0], [1.288566, 1.720147, 1.537443], [1.572087, 10.191712, 1.537443], [4.338347, 0.999544, 0.0], [-1.460451, 10.894951, 0.0], [0.015272, 4.7797, 1.537443], [2.88896, 7.11543, 1.537443]]}}], "superlattice": {"thicknesses_A": {"β-Al₀.₂₅Ga₁.₇₅O₃": 10.5, "β-Al₁.₂₅In₀.₅Ga₀.₂₅O₃": 10.8}, "atoms_held": [2, 5, 9, 12, 16, 19, 22, 25, 29, 32, 36, 39, 44, 47, 50, 53, 58, 61, 64, 67, 71, 74, 78, 81, 85, 88, 93, 96, 100, 103, 107, 110, 113, 116, 121, 124, 127, 130, 135, 138], "structure_before_relaxing_A": {"symbols": ["O", "O", "O", "O", "O", "O", "O", "O", "O", "O", "O", "O", "O", "O", "O", "O", "O", "O", "O", "O", "O", "O", "O", "O", "O", "O", "O", "O", "O", "O", "O", "O", "O", "O", "O", "O", "O", "O", "O", "O", "O", "O", "Al", "Al", "Al", "Al", "Ga", "Ga", "Ga", "Ga", "Ga", "Ga", "Ga", "Ga", "Ga", "Ga", "Ga", "Ga", "Ga", "Ga", "Ga", "Ga", "Ga", "Ga", "Ga", "Ga", "Ga", "Ga", "Ga", "Ga", "O", "O", "O", "O", "O", "O", "O", "O", "O", "O", "O", "O", "O", "O", "O", "O", "O", "O", "O", "O", "O", "O", "O", "O", "O", "O", "O", "O", "O", "O", "O", "O", "O", "O", "O", "O", "O", "O", "O", "O", "O", "O", "In", "In", "In", "In", "In", "In", "In", "Al", "Al", "Al", "Al", "Al", "Al", "Al", "Al", "Al", "Al", "Al", "Al", "Al", "Al", "Al", "Al", "Al", "Al", "Ga", "Ga", "Ga"], "cell": [[5.809, 0.0, 0.0], [-2.925066, 11.899769, 0.0], [0.0, 0.0, 21.29667]], "positions": [[0.160487, 1.993425, 0.0], [0.160487, 1.993425, 3.009877], [0.160487, 1.993425, 6.019754], [0.160487, 1.993425, 9.029631], [2.79136, 2.129432, 3.009877], [2.79136, 2.129432, 6.019754], [2.79136, 2.129432, 9.029631], [0.03143, 5.880489, 0.0], [0.03143, 5.880489, 3.009877], [0.03143, 5.880489, 6.019754], [0.03143, 5.880489, 9.029631], [2.842587, 5.92308, 3.009877], [2.842587, 5.92308, 6.019754], [2.842587, 5.92308, 9.029631], [0.115785, 9.829417, 0.0], [0.115785, 9.829417, 3.009877], [0.115785, 9.829417, 6.019754], [0.115785, 9.829417, 9.029631], [2.735962, 9.956781, 3.009877], [2.735962, 9.956781, 6.019754], [2.735962, 9.956781, 9.029631], [4.311138, 0.058715, 1.504938], [4.311138, 0.058715, 4.514815], [4.311138, 0.058715, 7.524692], [1.615019, 3.909708, 1.504938], [1.615019, 3.909708, 4.514815], [1.615019, 3.909708, 7.524692], [1.615019, 3.909708, 10.534569], [4.132336, 4.01775, 1.504938], [4.132336, 4.01775, 4.514815], [4.132336, 4.01775, 7.524692], [-1.324289, 7.877501, 1.504938], [-1.324289, 7.877501, 4.514815], [-1.324289, 7.877501, 7.524692], [-1.324289, 7.877501, 10.534569], [1.308981, 7.993755, 1.504938], [1.308981, 7.993755, 4.514815], [1.308981, 7.993755, 7.524692], [-1.411767, 11.883042, 1.504938], [-1.411767, 11.883042, 4.514815], [-1.411767, 11.883042, 7.524692], [-1.411767, 11.883042, 10.534569], [2.973799, 4.062206, 0.0], [2.973799, 4.062206, 3.009877], [2.973799, 4.062206, 6.019754], [2.973799, 4.062206, 9.029631], [-0.103024, 7.811971, 3.009877], [-0.103024, 7.811971, 6.019754], [-0.103024, 7.811971, 9.029631], [1.385064, 1.917858, 1.504938], [1.385064, 1.917858, 4.514815], [1.385064, 1.917858, 7.524692], [1.520453, 10.008525, 1.504938], [1.520453, 10.008525, 4.514815], [1.520453, 10.008525, 7.524692], [1.520453, 10.008525, 10.534569], [4.359147, 1.108296, 0.0], [4.359147, 1.108296, 3.009877], [4.359147, 1.108296, 6.019754], [4.359147, 1.108296, 9.029631], [-1.46156, 10.830242, 3.009877], [-1.46156, 10.830242, 6.019754], [-1.46156, 10.830242, 9.029631], [-0.025392, 4.829126, 1.504938], [-0.025392, 4.829126, 4.514815], [-0.025392, 4.829126, 7.524692], [2.881826, 6.976373, 1.504938], [2.881826, 6.976373, 4.514815], [2.881826, 6.976373, 7.524692], [2.881826, 6.976373, 10.534569], [0.1511, 1.742636, 12.072012], [0.1511, 1.742636, 15.146898], [0.1511, 1.742636, 18.221784], [2.724637, 1.835221, 12.072012], [2.724637, 1.835221, 15.146898], [2.724637, 1.835221, 18.221784], [2.724637, 1.835221, -0.0], [0.077557, 5.701297, 12.072012], [0.077557, 5.701297, 15.146898], [0.077557, 5.701297, 18.221784], [2.804327, 6.116654, 12.072012], [2.804327, 6.116654, 15.146898], [2.804327, 6.116654, 18.221784], [2.804327, 6.116654, -0.0], [0.156726, 10.068275, 12.072012], [0.156726, 10.068275, 15.146898], [0.156726, 10.068275, 18.221784], [2.720394, 10.160641, 12.072012], [2.720394, 10.160641, 15.146898], [2.720394, 10.160641, 18.221784], [2.720394, 10.160641, -0.0], [4.319425, 0.119323, 10.53457], [4.319425, 0.119323, 13.609456], [4.319425, 0.119323, 16.684341], [4.319425, 0.119323, 19.759227], [1.414501, 3.685372, 13.609456], [1.414501, 3.685372, 16.684341], [1.414501, 3.685372, 19.759227], [4.323824, 3.931328, 10.53457], [4.323824, 3.931328, 13.609456], [4.323824, 3.931328, 16.684341], [4.323824, 3.931328, 19.759227], [-1.394693, 8.044784, 13.609456], [-1.394693, 8.044784, 16.684341], [-1.394693, 8.044784, 19.759227], [1.43553, 8.239905, 10.53457], [1.43553, 8.239905, 13.609456], [1.43553, 8.239905, 16.684341], [1.43553, 8.239905, 19.759227], [-1.445135, 11.78812, 13.609456], [-1.445135, 11.78812, 16.684341], [-1.445135, 11.78812, 19.759227], [2.93513, 3.978178, 12.072012], [2.93513, 3.978178, 15.146898], [2.93513, 3.978178, 18.221784], [-0.026764, 7.884474, 12.072012], [-0.026764, 7.884474, 15.146898], [-0.026764, 7.884474, 18.221784], [-0.026764, 7.884474, -0.0], [1.288566, 1.720147, 10.53457], [1.288566, 1.720147, 13.609456], [1.288566, 1.720147, 16.684341], [1.288566, 1.720147, 19.759227], [1.572087, 10.191712, 13.609456], [1.572087, 10.191712, 16.684341], [1.572087, 10.191712, 19.759227], [4.338347, 0.999544, 12.072012], [4.338347, 0.999544, 15.146898], [4.338347, 0.999544, 18.221784], [-1.460451, 10.894951, 12.072012], [-1.460451, 10.894951, 15.146898], [-1.460451, 10.894951, 18.221784], [-1.460451, 10.894951, -0.0], [0.015272, 4.7797, 10.53457], [0.015272, 4.7797, 13.609456], [0.015272, 4.7797, 16.684341], [0.015272, 4.7797, 19.759227], [2.88896, 7.11543, 13.609456], [2.88896, 7.11543, 16.684341], [2.88896, 7.11543, 19.759227]]}, "structure_after_relaxing_A": {"symbols": ["O", "O", "O", "O", "O", "O", "O", "O", "O", "O", "O", "O", "O", "O", "O", "O", "O", "O", "O", "O", "O", "O", "O", "O", "O", "O", "O", "O", "O", "O", "O", "O", "O", "O", "O", "O", "O", "O", "O", "O", "O", "O", "Al", "Al", "Al", "Al", "Ga", "Ga", "Ga", "Ga", "Ga", "Ga", "Ga", "Ga", "Ga", "Ga", "Ga", "Ga", "Ga", "Ga", "Ga", "Ga", "Ga", "Ga", "Ga", "Ga", "Ga", "Ga", "Ga", "Ga", "O", "O", "O", "O", "O", "O", "O", "O", "O", "O", "O", "O", "O", "O", "O", "O", "O", "O", "O", "O", "O", "O", "O", "O", "O", "O", "O", "O", "O", "O", "O", "O", "O", "O", "O", "O", "O", "O", "O", "O", "O", "O", "In", "In", "In", "In", "In", "In", "In", "Al", "Al", "Al", "Al", "Al", "Al", "Al", "Al", "Al", "Al", "Al", "Al", "Al", "Al", "Al", "Al", "Al", "Al", "Ga", "Ga", "Ga"], "cell": [[5.809, 0.0, 0.0], [-2.925066, 11.899769, 0.0], [0.0, 0.0, 21.29667]], "positions": [[0.198323, 1.883366, -0.0989], [0.174082, 1.978119, 2.98424], [0.160487, 1.993425, 6.019754], [0.211853, 1.883797, 9.104381], [2.785456, 2.113149, 3.005406], [2.79136, 2.129432, 6.019754], [2.772179, 2.091929, 9.075086], [0.053294, 5.752048, -0.089512], [0.029551, 5.869422, 2.981177], [0.03143, 5.880489, 6.019754], [0.059357, 5.879322, 9.09958], [2.814219, 5.886147, 3.032801], [2.842587, 5.92308, 6.019754], [2.819625, 5.897837, 9.021332], [0.131278, 10.023351, -0.076026], [0.125257, 9.845007, 3.003666], [0.115785, 9.829417, 6.019754], [0.127868, 9.869556, 9.021872], [2.732051, 10.01442, 2.99865], [2.735962, 9.956781, 6.019754], [2.731697, 10.023176, 9.055247], [4.311701, 0.102609, 1.481233], [4.311138, 0.058715, 4.514815], [4.315191, 0.083236, 7.539146], [1.608584, 3.86877, 1.48868], [1.615019, 3.909708, 4.514815], [1.6082, 3.897554, 7.525088], [1.492044, 3.798728, 10.43685], [4.115175, 3.996534, 1.526473], [4.132336, 4.01775, 4.514815], [4.142326, 4.015958, 7.49606], [-1.406556, 7.903126, 1.648432], [-1.324289, 7.877501, 4.514815], [-1.3229, 7.85989, 7.505218], [-1.362256, 7.951714, 10.385724], [1.370563, 8.048685, 1.581032], [1.308981, 7.993755, 4.514815], [1.317493, 7.999527, 7.518479], [-1.414181, 11.837526, 1.426731], [-1.411767, 11.883042, 4.514815], [-1.402809, 11.873305, 7.529371], [-1.42204, 11.860763, 10.618167], [2.949665, 4.002705, 0.044474], [2.964519, 4.030762, 3.02895], [2.973799, 4.062206, 6.019754], [2.965083, 4.015124, 8.965241], [-0.091819, 7.830372, 3.051269], [-0.103024, 7.811971, 6.019754], [-0.074963, 7.850822, 8.97113], [1.373866, 1.863022, 1.454219], [1.385064, 1.917858, 4.514815], [1.372494, 1.890986, 7.548277], [1.575281, 10.084801, 1.454268], [1.520453, 10.008525, 4.514815], [1.526063, 10.046561, 7.541353], [1.56187, 10.103801, 10.599133], [4.354327, 1.090186, -0.070452], [4.36324, 1.109566, 3.007218], [4.359147, 1.108296, 6.019754], [4.361592, 1.108156, 9.069671], [-1.445574, 10.847425, 2.984446], [-1.46156, 10.830242, 6.019754], [-1.448887, 10.862659, 9.071181], [-0.033647, 4.787185, 1.483823], [-0.025392, 4.829126, 4.514815], [-0.023616, 4.85457, 7.552665], [2.86365, 6.933227, 1.540011], [2.881826, 6.976373, 4.514815], [2.881574, 6.968428, 7.520646], [2.887823, 7.033198, 10.461242], [0.158096, 1.821491, 12.090837], [0.1511, 1.742636, 15.146898], [0.151112, 1.800168, 18.216181], [2.744524, 1.893509, 12.064838], [2.724637, 1.835221, 15.146898], [2.736282, 1.865289, 18.225629], [2.76336, 2.074743, -0.069945], [0.038865, 5.649168, 12.077456], [0.077557, 5.701297, 15.146898], [0.017293, 5.650719, 18.235817], [2.817674, 6.143492, 12.069797], [2.804327, 6.116654, 15.146898], [2.762844, 6.110149, 18.205068], [2.816237, 5.921429, -0.014077], [0.133841, 10.018234, 12.116421], [0.156726, 10.068275, 15.146898], [0.154162, 10.041813, 18.221216], [2.76249, 10.102575, 12.148306], [2.720394, 10.160641, 15.146898], [2.731299, 10.150954, 18.201672], [2.759482, 10.107757, -0.103219], [4.313434, 0.112839, 10.610968], [4.322819, 0.115448, 13.609423], [4.319425, 0.119323, 16.684341], [4.319201, 0.083043, 19.689784], [1.438151, 3.698418, 13.601062], [1.414501, 3.685372, 16.684341], [1.486185, 3.767232, 19.845668], [4.246714, 4.011542, 10.326812], [4.319258, 3.908394, 13.592589], [4.323824, 3.931328, 16.684341], [4.210954, 3.983899, 19.959101], [-1.384573, 8.027439, 13.593761], [-1.394693, 8.044784, 16.684341], [-1.445682, 7.988361, 19.763748], [1.362802, 8.081926, 10.445995], [1.409943, 8.222413, 13.592812], [1.43553, 8.239905, 16.684341], [1.416636, 8.185732, 19.771782], [-1.435756, 11.818585, 13.62348], [-1.445135, 11.78812, 16.684341], [-1.422499, 11.846607, 19.726276], [2.976214, 4.037847, 12.004431], [2.93513, 3.978178, 15.146898], [2.960932, 4.00925, 18.270506], [-0.066538, 7.818171, 12.013778], [-0.026764, 7.884474, 15.146898], [-0.044222, 7.838313, 18.242122], [-0.100423, 7.858946, 0.035003], [1.358635, 1.826676, 10.596364], [1.302013, 1.759288, 13.62987], [1.288566, 1.720147, 16.684341], [1.35505, 1.806836, 19.712118], [1.556167, 10.166797, 13.634028], [1.572087, 10.191712, 16.684341], [1.563415, 10.141072, 19.704686], [4.356377, 1.04584, 12.108673], [4.338347, 0.999544, 15.146898], [4.351291, 1.021479, 18.200116], [-1.449214, 10.898429, 12.114626], [-1.460451, 10.894951, 15.146898], [-1.4526, 10.889688, 18.215742], [-1.453733, 10.900592, -0.078147], [-0.000171, 4.797149, 10.504519], [0.015483, 4.759882, 13.619021], [0.015272, 4.7797, 16.684341], [-0.021172, 4.732906, 19.779415], [2.880386, 7.126944, 13.610905], [2.88896, 7.11543, 16.684341], [2.850696, 7.019923, 19.799793]]}}, "run_times": ["r²SCAN relaxation of a strained layer in the DFT code (20 atoms): 64 s on 16 vCPUs (AMD EPYC).", "r²SCAN bands and permittivity of a strained layer in the DFT code (20 atoms): 416 s on 16 vCPUs (AMD EPYC).", "r²SCAN, HSE06, dielectric-dependent hybrid and spin–orbit levels of a strained layer in the DFT code (20 atoms): 196 s on 16 vCPUs (Intel Xeon).", "r²SCAN relaxation of a strained layer in the DFT code (20 atoms): 27 s on 16 vCPUs (AMD EPYC).", "r²SCAN bands and permittivity of a strained layer in the DFT code (20 atoms): 106 s on 16 vCPUs (AMD EPYC).", "r²SCAN, HSE06, dielectric-dependent hybrid and spin–orbit levels of a strained layer in the DFT code (20 atoms): 103 s on 16 vCPUs (AMD EPYC).", "r²SCAN relaxation of the superlattice (140 atoms): 132 s on 16 vCPUs (AMD EPYC)."]}